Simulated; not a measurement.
{"step": "Ru(C2H5)Cp(CO)2* + O* → Ru(CH3CH)Cp(CO)2* + OH*", "abbreviations": {"Cp": "cyclopentadienyl, C5H5"}, "face": "Ru(10-11)", "about": "Part of a network of reactions for the thermal atomic layer deposition of Ru on itself. The slab was cut from the crystal at rev-vdW-DF2's lattice (a = 2.711, c = 4.276 Å), and is 6.5 Å thick, with its lowest 50% of atoms held. In rev-vdW-DF2 its surface energy is 10% above that of the lowest face that was tried, (0001). In rev-vdW-DF2's tests of this slab with Cl, CO and an adatom, a finer k-mesh than the energies' moved an energy of adsorption by up to 0.02 eV (1.0%), a wider cell (where the site was the same) by 0.008 eV (0.4%), and more held layers by 0.09 eV (4.8%), where the percentages are of those energies' mean size.", "method": "Plane-wave PAW DFT in our DFT code. rev-vdW-DF2 made the structures and vibrations, from starts that learned potentials proposed, and r²SCAN+rVV10, optB88-vdW and RPBE are single points on those structures. optB88-vdW is close kin to rev-vdW-DF2, so their agreement shows little, and RPBE has no dispersion, so it binds large fragments too weakly. A star marks what is adsorbed. Each fragment is alone in its cell on a clean face, where a film that grows is crowded and rough. Energies are electronic, with no zero-point energy unless they say so. The slab is Ru96, with its lowest 48 atoms held, in a cell of 1.59 nm² by 25 Å, with a dipole correction. Its k-mesh is 2×2 shifted for structures and 2×2 shifted for energies, which are extrapolated from a Gaussian smearing of 0.2 eV. Each energy had a search for lower electronic states. rev-vdW-DF2's also tested for a magnet, and the other methods have spin only where it found one. Wavenumbers are with the slab held still, so by the reduced mass the stretch of a bond to one of its atoms is too low, by up to about half where that atom is much the lighter. Reactants and products are each at their lowest found, and apart, from runs that aren't among those timed here. For a metal complex that any cycle doses, a whole silane, H2, O2, O3 and N2O, that is only among the forms in which it lands from the gas. Atoms count as bonded within 1.22 times the sum of their covalent radii plus 0.1 Å, and hollows of different stacking aren't told apart.", "search": "The learned potential PET-MAD began 18 scans and 40 guesses with the bonds half made, and refined the lowest, which it also tried at 24 other places. Another learned potential climbed from 32 copies of the lowest tops. A second search began from a low pose of Ru(C2H5)Cp(CO)2* that DFT had relaxed. DFT tried 2 of the lowest paths, and a lower one may exist. Moves between sites and conformers are taken to be faster than the step. One calculator jumped between all these structures, which is the likely cause of any warning on its trajectory's energy.", "known_errors": ["Against 15 barriers of small molecules on Ru, Rh, Ir and NiAl, derived from measurements (three are those of functionals that match molecular beams, one of them RPBE), the mean absolute error was 0.41 eV (46% of the mean size) in rev-vdW-DF2, 0.50 (55%) in r²SCAN+rVV10, 0.35 (39%) in optB88-vdW and 0.16 (18%) in RPBE. On average rev-vdW-DF2 put the 7 from the gas 0.56 eV (77%) too low, the 5 splittings on the surface 0.29 eV (31%) too low and the 3 recombinations 0.28 eV (22%) too high. In rev-vdW-DF2, 29 differences between them of over 0.2 eV (0.87 on average) were 58% off, and 86% had the right sign. So rev-vdW-DF2 missed our pass mark (0.2 eV and 25%, with differences under 50% off and 85% right in sign). RPBE met it. Trends between faces are barely tested. No measured case had a halogen, a precursor or a large ligand, or was on Mo or a silicide.", "In all 26 whole reactions that were checked against tabulated enthalpies (of metal halides, carbonyls and RuO₄), all four methods put the way from the gaseous precursor to the film too far uphill, by a mean 1.6 to 1.9 eV a molecule (47% to 57% of the mean size). Their spread doesn't show this error, and how it's shared among the steps is unknown.", "A random 162 steps were searched again on PET-MAD alone, about three times as hard and from another seed. In rev-vdW-DF2 its top was over 0.1 eV lower (about 14% of a typical barrier) in 24, and that much higher in 11. Only 10 of the lower ones were converged saddles that lead to the products, and those were at most 0.5 eV lower.", "As a test of the program alone, VASP made r²SCAN+rVV10 single points on the same structures for 1099 steps of smaller fragments without spin. Its barriers differed from our DFT code's by a mean 0.004 eV (0.6% of their mean size), and by at most 0.03."], "outcome": "The top is a saddle that was converged on DFT's forces, with a negative curvature along its mode. DFT relaxations from its two sides gave the structures before and after it. Those could stop at 0.05 eV/Å, so either may be a shelf and no true minimum.", "top_above_the_reactants_eV": {"rev-vdW-DF2": 1.72, "r²SCAN+rVV10": 1.75, "optB88-vdW": 1.66, "RPBE": 1.63, "range": "0.12 eV, 7% of their mean size (0.09 eV without RPBE)"}, "reaction_energy_eV": {"rev-vdW-DF2": -0.5, "r²SCAN+rVV10": -0.58, "optB88-vdW": -0.59, "RPBE": -0.5, "range": "0.09 eV, 17% of their mean size (0.09 eV without RPBE)", "signs": "agree"}, "rates": {"about": "By transition-state theory, at kT/h over the highest in free energy of the top and the two sides, with no tunnelling, diffusion or count of equivalent paths. Where two fragments meet, a constant is per site, and is to be multiplied by both coverages. The adsorbate's atoms vibrate harmonically on a rigid slab, with imaginary modes and those under 50 cm⁻¹ raised to that, which understates the entropy of what is loosely bound.", "°C": [200, 300, 400], "forward": {"rev-vdW-DF2_zero_point_change_to_the_top_eV": -0.07, "rev-vdW-DF2_prefactor_over_the_top_at_300_°C_per_s": "1.1e+13", "log10_rate_constant_per_s": {"rev-vdW-DF2": [-4.5, -1.4, 0.8], "r²SCAN+rVV10": [-4.8, -1.7, 0.5], "optB88-vdW": [-3.9, -0.9, 1.2], "RPBE": [-3.6, -0.7, 1.4], "range": [1.2, 1.0, 0.9], "range_without_RPBE": [0.9, 0.8, 0.7]}}, "backward": {"rev-vdW-DF2_zero_point_change_to_the_top_eV": -0.03, "rev-vdW-DF2_prefactor_over_the_top_at_300_°C_per_s": "3.8e+11", "log10_rate_constant_per_s": {"rev-vdW-DF2": [-11.7, -7.7, -4.9], "r²SCAN+rVV10": [-12.9, -8.6, -5.7], "optB88-vdW": [-12.0, -8.0, -5.1], "RPBE": [-10.8, -7.0, -4.2], "range": [2.1, 1.6, 1.5], "range_without_RPBE": [1.2, 0.9, 0.8]}}}, "in_rev-vdW-DF2": {"apart": {"Ru(C2H5)Cp(CO)2*": "Ru to 4 Ru; C to 1 Ru; C to 2 Ru (×2); H to 1 Ru; O to 2 Ru; C to 3 Ru; O to 1 Ru", "O*": "O to 3 Ru", "Ru(CH3CH)Cp(CO)2*": "Ru to 4 Ru; C to 1 Ru (×7); O to 1 Ru", "OH*": "O to 3 Ru"}, "along_the_path": {"before": {"eV_against_the_top_on_the_structures_mesh": -0.78, "parting_C2–H3_Å": 1.1, "forming_H3–O23_Å": 2.46, "bonded": "Ru to 3 Ru; C to 2 Ru (×2); O to 1 Ru; O to 2 Ru (×2)"}, "top": {"eV_against_the_top_on_the_structures_mesh": 0.0, "parting_C2–H3_Å": 1.45, "forming_H3–O23_Å": 1.33, "bonded": "Ru to 3 Ru; C to 1 Ru; C to 2 Ru (×2); O to 1 Ru; O to 2 Ru (×2)"}, "after": {"eV_against_the_top_on_the_structures_mesh": -0.74, "parting_C2–H3_Å": 2.6, "forming_H3–O23_Å": 0.98, "bonded": "Ru to 3 Ru; C to 1 Ru; C to 2 Ru (×2); O to 2 Ru (×2)"}}, "at_the_top": {"bonds_to_the_slab_Å": {"Ru1–Ru(s)": [2.64, 2.76, 2.77], "C2–Ru(s)": [2.27], "C19–Ru(s)": [1.97, 2.32], "O20–Ru(s)": [2.35], "C21–Ru(s)": [1.98, 2.03], "O22–Ru(s)": [2.22, 2.38], "O23–Ru(s)": [1.96, 2.0]}, "own_bonds_Å": {"Ru1–C2": 2.18, "C2–C5": 1.53, "Ru1–C9": 2.29, "Ru1–C11": 2.29, "C9–C11": 1.43, "Ru1–C13": 2.26, "C11–C13": 1.43, "Ru1–C15": 2.23, "C13–C15": 1.43, "Ru1–C17": 2.25, "C9–C17": 1.42, "C15–C17": 1.44, "Ru1–C19": 2.08, "C19–O20": 1.25, "Ru1–C21": 2.11, "C21–O22": 1.3}, "bader_charge_e": -1.66, "bader_charges_e": {"Ru1": 0.66, "C2": -0.36, "C5": 0.03, "C9": -0.08, "C11": -0.1, "C13": -0.09, "C15": -0.1, "C17": -0.09, "C19": 0.45, "O20": -1.1, "C21": 0.28, "O22": -1.06, "O23": -0.9}, "work_function_eV": {"clean": 5.2, "with_it": 4.35}, "d_band_centre_of_the_bonded_atoms_when_clean_eV": -1.38, "largest_move_of_a_slab_atom_Å": 0.24, "wavenumbers_cm-1": "1499i 59 66 76 88 128 145 152 164 190 209 231 239 258 293 312 323 331 345 352 360 365 378 416 470 484 542 553 569 572 579 798 801 811 814 822 830 889 905 941 979 989 999 1003 1045 1048 1107 1145 1157 1197 1244 1248 1335 1346 1354 1404 1410 1420 1430 1442 2931 2956 2977 3033 3112 3139 3142 3153 3163", "structure_Å": "Ru1 0.00 0.00 2.23; C2 2.00 0.85 2.43; H3 3.14 0.96 1.55; H4 1.87 1.92 2.65; C5 2.87 0.19 3.50; H6 3.01 -0.89 3.33; H7 2.43 0.34 4.50; H8 3.86 0.66 3.51; C9 -1.52 0.61 3.82; H10 -2.01 1.58 3.80; C11 -2.00 -0.58 3.19; H12 -2.92 -0.67 2.62; C13 -1.05 -1.61 3.42; H14 -1.12 -2.64 3.07; C15 0.03 -1.06 4.18; H16 0.91 -1.60 4.53; C17 -0.27 0.32 4.43; H18 0.34 1.02 4.99; C19 -0.35 1.87 1.37; O20 -0.23 3.02 1.83; C21 1.34 -1.28 1.21; O22 2.32 -2.08 1.53; O23 4.33 1.51 1.35; Ru(s) -1.01 0.86 -0.19; Ru(s) 1.66 0.47 0.22; Ru(s) -0.20 -1.67 0.02; Ru(s) 0.81 3.02 -0.27; Ru(s) 3.65 -1.25 -0.26; Ru(s) 1.90 -3.33 -0.25; Ru(s) 5.39 0.85 -0.17; Ru(s) 3.37 2.69 0.07"}}, "notes": ["Whatever has over nine atoms other than H is in a wider cell than the rest. Each energy is taken against its own cell's clean slab."], "doubts": ["Some of these results are doubtful; see the notes after them."], "notes_on_the_results": {"doubts": ["Ru(CH3CH)Cp(CO)2* has a ring that lies on the slab, and holds its Ru by only one carbon, so it's well on the way to splitting."]}, "run_times": ["a search for a fragment's poses with the learned potential PET-MAD (118 atoms): 1,679 s on 16 vCPUs (Intel Xeon).", "a search for a step's saddles with the learned potential PET-MAD, 2 runs (119 atoms): 2,564 to 2,671 s each on 16 vCPUs (AMD EPYC).", "rev-vdW-DF2 search for a saddle and its ends in our DFT code, with the learned potential PET-MAD choosing the steps, 2 runs (119 atoms): 2,532 to 3,369 s each on 16 vCPUs (AMD EPYC, Intel Xeon).", "rev-vdW-DF2 relaxation of a slab in our DFT code (96 atoms): 107 s on 16 vCPUs (Intel Xeon).", "rev-vdW-DF2 single point on a slab in our DFT code, with a search for lower electronic states, 3 runs (96 to 119 atoms): 45 to 650 s each on 16 vCPUs (AMD EPYC, Intel Xeon).", "r²SCAN+rVV10 single point on a slab in our DFT code, with a search for lower electronic states, 2 runs (96 to 119 atoms): 379 to 422 s each on 16 vCPUs (AMD EPYC, Intel Xeon).", "optB88-vdW single point on a slab in our DFT code, with a search for lower electronic states, 2 runs (96 to 119 atoms): 58 to 118 s each on 16 vCPUs (AMD EPYC, Intel Xeon).", "RPBE single point on a slab in our DFT code, with a search for lower electronic states, 2 runs (96 to 119 atoms): 39 to 64 s each on 16 vCPUs (AMD EPYC, Intel Xeon).", "searches for saddles and their ends with a learned potential, and not DFT (119 atoms): 23 s on one shared H100.", "rev-vdW-DF2 force constants of an adsorbate by finite differences in our DFT code, 4 runs (119 atoms): 967 to 3,586 s each on 16 vCPUs (AMD EPYC, Intel Xeon)."]}